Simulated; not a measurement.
{"formula": "La4AsN2Te2", "space_group": "C2/m", "property": "orbital make-up of the electronic states", "method": {"name": "r²SCAN+rVV10, with Löwdin's projections of the states", "program": "our DFT code", "known_error": "In our tests on 61 crystals, our DFT code and VASP agreed within 0.05 eV on a centre and 1 point on a share nine times in ten, but another choice of orbitals often changes a share by 10 to 60% of itself, and typically moves a centre by 0.1 eV, or by 0.3 for an early metal's d and 0.7 for a metal's p."}, "notes": ["Our DFT code projects the states on free atoms' orbitals, made orthogonal by Löwdin's method, and our own script averages over energy, so counts and shares are approximate.", "A shell's centre is the mean energy of the middle 80% of its filled states, over all its element's atoms, and its marks are the means around their 10% and 90% points. Its count includes its share of the bonds, so a formally empty shell has one too.", "What a shell has below the lowest energy that is counted, as in the 2s bands of N, O and F, is left out, so its count can be short.", "Energies are from the valence-band top, and states are counted down to −12 eV, or −17 for As 4s and Te 5s. A shell may have gaps between its marks, so its centre is a mean and needn't be a level. Weight in a distant band can pull a mark far out, and the centre too.", "The shares of the highest filled and the lowest empty state are means over any states that are degenerate with them. Those within 0.3 eV can differ, since a flatter band nearby can outweigh that state.", "The rest of the states lies in shells that aren't named, such as most elements' outer s, or in no orbital, as between the atoms. Most metals' empty p shells aren't projected on, so their neighbours' counts and shares take in part of that weight.", "The d shell of La is wide enough to take in part of the neighbours' states, so its weight in the filled states can be too high.", "The f shell of La is empty in the free atom, so its count is mixed in from other states, and its weight in the filled states depends much on the projection.", "r²SCAN puts the empty f levels of La too low, so their share of the lowest empty states can be too high.", "These states are calculated without spin–orbit coupling, which would split Te 5p.", "The remaining notes are on the crystal's structure and ground state.", "Where the moments lie on non-metals, the gap in r²SCAN+rVV10 can be far narrower than a hybrid functional's.", "r²SCAN+rVV10 can choose the wrong magnetic order, or give one to a crystal that really has none."], "structure": {"cell": {"a": 16.514, "b": 4.248, "c": 7.565, "beta": 111.99}, "sites": [["La", "4i", 0.2147, 0, 0.1586], ["La", "4i", 0.4575, 0, 0.2356], ["As", "2a", 0, 0, 0], ["N", "4i", 0.3227, 0, 0.0187], ["Te", "4i", 0.1274, 0, 0.5193]], "relaxed_in": "r²SCAN+rVV10", "starting_structure": "a calculated one from the Alexandria database"}, "values": {"filled_shells": {"La 5d": {"electrons_per_atom": 1.8, "centre_eV": -2.4, "lower_mark_eV": -9.1, "upper_mark_eV": -0.9}, "La 4f": {"electrons_per_atom": 0.2, "centre_eV": -1.18, "lower_mark_eV": -4.8, "upper_mark_eV": -0.3}, "As 4s": {"electrons_per_atom": 1.6, "centre_eV": -9.4, "lower_mark_eV": -10.8, "upper_mark_eV": -9.0}, "As 4p": {"electrons_per_atom": 3.6, "centre_eV": -1.36, "lower_mark_eV": -2.7, "upper_mark_eV": -0.3}, "N 2p": {"electrons_per_atom": 3.8, "centre_eV": -1.47, "lower_mark_eV": -2.3, "upper_mark_eV": -0.7}, "Te 5s": {"electrons_per_atom": 1.7, "centre_eV": -10.15, "lower_mark_eV": -10.5, "upper_mark_eV": -9.7}, "Te 5p": {"electrons_per_atom": 4.6, "centre_eV": -1.75, "lower_mark_eV": -2.9, "upper_mark_eV": -0.5}}, "shares_within_0.3_eV_of_the_valence_band_top_percent": {"Te 5p": 35, "As 4p": 30, "N 2p": 16, "La 5d": 9, "La 4f": 7, "Te 5s": 1, "the rest": 3}, "shares_within_0.3_eV_of_the_conduction_band_bottom_percent": {"As 4p": 40, "Te 5p": 23, "La 5d": 15, "N 2p": 10, "La 4f": 8, "Te 5s": 1, "the rest": 4}, "shares_of_the_highest_filled_state_percent": {"Te 5p": 36, "As 4p": 31, "N 2p": 15, "La 4f": 8, "La 5d": 4, "Te 5s": 1, "the rest": 6}, "shares_of_the_lowest_empty_state_percent": {"As 4p": 31, "La 5d": 20, "N 2p": 20, "Te 5p": 19, "La 4f": 7, "Te 5s": 1, "the rest": 3}}, "ground_state": {"method": "r²SCAN+rVV10", "program": "our DFT code", "energy_above_hull_meV_per_atom": 78, "magnetic_order": "antiferromagnetic"}, "run_times": {"this_property": ["Our DFT code, r²SCAN+rVV10 single point with density of states (18 atoms, 84 k-points, 416-point k-mesh for the density of states, spin-polarised): 96 s on 16 vCPUs (AMD EPYC)."]}}